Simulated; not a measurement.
{"series": "Grain boundaries in Hf (hcp): symmetric tilt about [1-210]", "what_changes": "the tilt angle, which is 0° on (0001)", "about": "These values are gathered from the members' own records, and the series may have further members that aren't given here. A pair of members is compared in the methods that have both. The methods disagree on it if two put it in opposite orders, each by more than any stated margin, and it's otherwise too close to tell if one is within that margin. Signs are counted likewise. A percentage is null where the mean size is within the margin. Agreement between methods doesn't show that they're right.", "quantities": [{"quantity": "the boundary's energy, in J/m²", "methods_and_checks": ["DFT at 0 K in the DFT code, on the lowest form that a search with potentials found, but for any that was set aside. r²SCAN relaxed it, and PBEsol and RPBE are single points, scaled to their own bulk volumes. The parted faces keep the boundary's repeat, with no larger reconstruction, and may keep part of the boundary. This sort missed its lab check, of clean boundaries in metals. The median of three of our higher-energy boundaries stood for a polycrystal. The energies were measured hot, and ours are at 0 K. Works of separation are unchecked."], "members": [{"member": "34°, (10-16)[1-210] symmetric tilt boundary", "r²SCAN": 0.966, "PBEsol": 0.889, "RPBE": 0.855}, {"member": "40°, (10-15)[1-210] symmetric tilt boundary", "note": "The grains are distorted even in their middles (an atom's neighbours lie up to 0.14 Å from their places), so the two boundaries interact. ", "r²SCAN": 1.031, "PBEsol": 0.943, "RPBE": 0.917}, {"member": "49°, (10-14)[1-210] symmetric tilt boundary", "note": "The grains are distorted even in their middles (an atom's neighbours lie up to 0.13 Å from their places), so the two boundaries interact. ", "r²SCAN": 0.87, "PBEsol": 0.808, "RPBE": 0.775}, {"member": "63°, (10-13)[1-210] symmetric tilt boundary", "r²SCAN": 0.416, "PBEsol": 0.384, "RPBE": 0.355}, {"member": "72°, (20-25)[1-210] symmetric tilt boundary", "note": "Few or none of the search's random starts led straight to this form, so a lower one may well exist.", "r²SCAN": 0.725, "PBEsol": 0.669, "RPBE": 0.643}, {"member": "85°, (10-12)[1-210] symmetric tilt boundary", "r²SCAN": 0.455, "PBEsol": 0.409, "RPBE": 0.402}, {"member": "101°, (20-23)[1-210] symmetric tilt boundary", "r²SCAN": 0.799, "PBEsol": 0.742, "RPBE": 0.727}, {"member": "108°, (30-34)[1-210] symmetric tilt boundary", "r²SCAN": 0.798, "PBEsol": 0.734, "RPBE": 0.728}, {"member": "123°, (10-11)[1-210] symmetric tilt boundary", "r²SCAN": 0.175, "PBEsol": 0.165, "RPBE": 0.169}, {"member": "140°, (30-32)[1-210] symmetric tilt boundary", "note": "The grains are distorted even in their middles (an atom's neighbours lie up to 0.14 Å from their places), so the two boundaries interact. ", "r²SCAN": 0.783, "PBEsol": 0.721, "RPBE": 0.694}, {"member": "149°, (20-21)[1-210] symmetric tilt boundary", "r²SCAN": 0.634, "PBEsol": 0.542, "RPBE": 0.563}, {"member": "159°, (30-31)[1-210] symmetric tilt boundary", "r²SCAN": 0.785, "PBEsol": 0.721, "RPBE": 0.713}], "agreement": {"margin": 0.02, "all methods": {"on_each_member's_sign": {"agree": 12, "disagree": 0}, "on_each_pair's_order": {"agree": 60, "disagree": 0, "too_close_to_tell": 6}}, "PBEsol against r²SCAN": {"on_each_member's_sign": {"agree": 12, "disagree": 0}, "on_each_pair's_order": {"agree": 60, "disagree": 0, "too_close_to_tell": 6}, "mean_difference": -0.0592, "mean_absolute_difference_as_percent_of_the_mean_size": 8.4, "mean_absolute_difference_in_changes_between_members_as_percent_of_their_mean_size": 9.2}, "RPBE against r²SCAN": {"on_each_member's_sign": {"agree": 12, "disagree": 0}, "on_each_pair's_order": {"agree": 60, "disagree": 0, "too_close_to_tell": 6}, "mean_difference": -0.0747, "mean_absolute_difference_as_percent_of_the_mean_size": 10.6, "mean_absolute_difference_in_changes_between_members_as_percent_of_their_mean_size": 11.3}}}, {"quantity": "the work of separation, in J/m²", "methods_and_checks": ["DFT at 0 K in the DFT code, on the lowest form that a search with potentials found, but for any that was set aside. r²SCAN relaxed it, and PBEsol and RPBE are single points, scaled to their own bulk volumes. The parted faces keep the boundary's repeat, with no larger reconstruction, and may keep part of the boundary. This sort missed its lab check, of clean boundaries in metals. The median of three of our higher-energy boundaries stood for a polycrystal. The energies were measured hot, and ours are at 0 K. Works of separation are unchecked."], "members": [{"member": "34°, (10-16)[1-210] symmetric tilt boundary", "r²SCAN": 3.14, "PBEsol": 3.22, "RPBE": 2.64}, {"member": "40°, (10-15)[1-210] symmetric tilt boundary", "note": "The grains are distorted even in their middles (an atom's neighbours lie up to 0.14 Å from their places), so the two boundaries interact. ", "r²SCAN": 3.12, "PBEsol": 3.2, "RPBE": 2.61}, {"member": "49°, (10-14)[1-210] symmetric tilt boundary", "note": "The grains are distorted even in their middles (an atom's neighbours lie up to 0.13 Å from their places), so the two boundaries interact. ", "r²SCAN": 3.29, "PBEsol": 3.34, "RPBE": 2.75}, {"member": "63°, (10-13)[1-210] symmetric tilt boundary", "r²SCAN": 3.75, "PBEsol": 3.77, "RPBE": 3.19}, {"member": "72°, (20-25)[1-210] symmetric tilt boundary", "note": "Few or none of the search's random starts led straight to this form, so a lower one may well exist.", "r²SCAN": 3.45, "PBEsol": 3.52, "RPBE": 2.94}, {"member": "85°, (10-12)[1-210] symmetric tilt boundary", "r²SCAN": 3.71, "PBEsol": 3.78, "RPBE": 3.19}, {"member": "101°, (20-23)[1-210] symmetric tilt boundary", "r²SCAN": 3.27, "PBEsol": 3.34, "RPBE": 2.77}, {"member": "108°, (30-34)[1-210] symmetric tilt boundary", "r²SCAN": 3.31, "PBEsol": 3.39, "RPBE": 2.81}, {"member": "123°, (10-11)[1-210] symmetric tilt boundary", "r²SCAN": 3.73, "PBEsol": 3.72, "RPBE": 3.15}, {"member": "140°, (30-32)[1-210] symmetric tilt boundary", "note": "The grains are distorted even in their middles (an atom's neighbours lie up to 0.14 Å from their places), so the two boundaries interact. ", "r²SCAN": 3.37, "PBEsol": 3.44, "RPBE": 2.88}, {"member": "149°, (20-21)[1-210] symmetric tilt boundary", "r²SCAN": 3.41, "PBEsol": 3.53, "RPBE": 2.91}, {"member": "159°, (30-31)[1-210] symmetric tilt boundary", "r²SCAN": 3.41, "PBEsol": 3.5, "RPBE": 2.91}], "agreement": {"margin": 0.04, "all methods": {"on_each_member's_sign": {"agree": 12, "disagree": 0}, "on_each_pair's_order": {"agree": 54, "disagree": 0, "too_close_to_tell": 12}}, "PBEsol against r²SCAN": {"on_each_member's_sign": {"agree": 12, "disagree": 0}, "on_each_pair's_order": {"agree": 54, "disagree": 0, "too_close_to_tell": 12}, "mean_difference": 0.0658, "mean_absolute_difference_as_percent_of_the_mean_size": 2.0, "mean_absolute_difference_in_changes_between_members_as_percent_of_their_mean_size": 14.3}, "RPBE against r²SCAN": {"on_each_member's_sign": {"agree": 12, "disagree": 0}, "on_each_pair's_order": {"agree": 54, "disagree": 0, "too_close_to_tell": 12}, "mean_difference": -0.518, "mean_absolute_difference_as_percent_of_the_mean_size": 15.2, "mean_absolute_difference_in_changes_between_members_as_percent_of_their_mean_size": 11.8}}}, {"quantity": "the excess volume, in Å³/Å²", "methods_and_checks": ["DFT at 0 K in the DFT code, on the lowest form that a search with potentials found, but for any that was set aside. r²SCAN relaxed it, and PBEsol and RPBE are single points, scaled to their own bulk volumes. The parted faces keep the boundary's repeat, with no larger reconstruction, and may keep part of the boundary. This sort missed its lab check, of clean boundaries in metals. The median of three of our higher-energy boundaries stood for a polycrystal. The energies were measured hot, and ours are at 0 K. Works of separation are unchecked."], "members": [{"member": "34°, (10-16)[1-210] symmetric tilt boundary", "r²SCAN": 0.2}, {"member": "40°, (10-15)[1-210] symmetric tilt boundary", "note": "The grains are distorted even in their middles (an atom's neighbours lie up to 0.14 Å from their places), so the two boundaries interact. ", "r²SCAN": 0.12}, {"member": "49°, (10-14)[1-210] symmetric tilt boundary", "note": "The grains are distorted even in their middles (an atom's neighbours lie up to 0.13 Å from their places), so the two boundaries interact. ", "r²SCAN": 0.14}, {"member": "63°, (10-13)[1-210] symmetric tilt boundary", "r²SCAN": 0.19}, {"member": "72°, (20-25)[1-210] symmetric tilt boundary", "note": "Few or none of the search's random starts led straight to this form, so a lower one may well exist.", "r²SCAN": 0.12}, {"member": "85°, (10-12)[1-210] symmetric tilt boundary", "r²SCAN": -0.02}, {"member": "101°, (20-23)[1-210] symmetric tilt boundary", "r²SCAN": 0.09}, {"member": "108°, (30-34)[1-210] symmetric tilt boundary", "r²SCAN": 0.09}, {"member": "123°, (10-11)[1-210] symmetric tilt boundary", "r²SCAN": 0.09}, {"member": "140°, (30-32)[1-210] symmetric tilt boundary", "note": "The grains are distorted even in their middles (an atom's neighbours lie up to 0.14 Å from their places), so the two boundaries interact. ", "r²SCAN": 0.29}, {"member": "149°, (20-21)[1-210] symmetric tilt boundary", "r²SCAN": 0.0}, {"member": "159°, (30-31)[1-210] symmetric tilt boundary", "r²SCAN": 0.18}]}]}